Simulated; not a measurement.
{"formula": "Ba4SnAs4", "space_group": "P4_2/nmc", "property": "Bader charges", "method": {"name": "r²SCAN+rVV10, with Bader's analysis of the density", "program": "our DFT code", "known_error": "In our tests on over 100 crystals, our DFT code's and VASP's mean charges of an element differed by 0.01 e in the median, and by about 0.3 e at most, in perchlorates, where our DFT code's match a calculation with all the electrons."}, "notes": ["A Bader charge is not an oxidation state: in a salt it's usually smaller, and in an alloy it also counts how the atoms share the space.", "Our own script averages the atoms' charges, and gives any maximum of the density on a bond between two like atoms of a non-metal or metalloid to those atoms.", "The values leave out spin–orbit coupling."], "caution": "The crystal's structure or ground state is in some doubt; see the notes after the results.", "values": {"mean_charges_e": {"Ba": 1.33, "Sn": 0.56, "As": -1.48}, "mean_basin_volumes_Å3": {"Ba": 30.3, "Sn": 21.4, "As": 43.1}}, "structure": {"origin_choice": 2, "cell": {"a": 9.484, "c": 7.001}, "sites": [["Ba", "8g", 0.25, 0.0196, 0.571], ["Sn", "2a", 0.75, 0.25, 0.75], ["As", "8g", 0.25, 0.5197, 0.041]], "relaxed_in": "r²SCAN+rVV10", "starting_structure": "a calculated one from the Alexandria database"}, "ground_state": {"method": "r²SCAN+rVV10", "program": "our DFT code", "energy_above_hull_meV_per_atom": 24, "magnetic_order": "none"}, "notes_on_the_results": {"notes": ["The remaining notes are on the crystal's structure and ground state.", "The crystal lies 24 meV per atom above another structure of this formula, one built by analogy with a form of Ba₄GeAs₄, in space group P-43n.", "In r²SCAN+rVV10, a gap as narrow as this crystal's is often half the real one, or less."]}, "run_times": {"this_property": ["Our DFT code, r²SCAN+rVV10 single point with Bader charges (18 atoms, 72 k-points): 52 s on 4 vCPUs (AMD EPYC)."]}}